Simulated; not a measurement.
{"step": "CCHCH2CH(O)CHC* → CCHCH(O)CH2CC* + H*", "face": "W(110)", "about": "Part of a network of reactions for the thermal atomic layer deposition of W on itself. The slab was cut from the crystal at rev-vdW-DF2's lattice (a = 3.172 Å), and is 6.7 Å thick, with its lowest 50% of atoms held. In rev-vdW-DF2's tests of this slab with Cl, CO and an adatom, a finer k-mesh than the energies' moved an energy of adsorption by up to 0.04 eV (2.1%), a wider cell (where the site was the same) by 0.010 eV (0.5%), and more held layers by 0.02 eV (0.8%), where the percentages are of those energies' mean size.", "method": "Plane-wave PAW DFT in our DFT code. rev-vdW-DF2 made the structures and vibrations, from starts that learned potentials proposed, and r²SCAN+rVV10, optB88-vdW and RPBE are single points on those structures. optB88-vdW is close kin to rev-vdW-DF2, so their agreement shows little, and RPBE has no dispersion, so it binds large fragments too weakly. A star marks what is adsorbed. Each fragment is alone in its cell on a clean face, where a film that grows is crowded and rough. Energies are electronic, with no zero-point energy unless they say so. The slab is W64, with its lowest 32 atoms held, in a cell of 1.14 nm² by 25 Å, with a dipole correction. Its k-mesh is 3×3 for structures and 3×3 for energies, which are extrapolated from a Gaussian smearing of 0.2 eV. Each energy had a search for lower electronic states. rev-vdW-DF2's also tested for a magnet, and the other methods have spin only where it found one. Wavenumbers are with the slab held still, so by the reduced mass the stretch of a bond to one of its atoms is too low, by up to about half where that atom is much the lighter. Reactants and products are each at their lowest found, and apart, from runs that aren't among those timed here. Atoms count as bonded within 1.22 times the sum of their covalent radii plus 0.1 Å, and hollows of different stacking aren't told apart.", "search": "The learned potential PET-MAD began 18 scans and 40 guesses with the bonds half made, and refined the lowest, which it also tried at 24 other places. Another learned potential climbed from 32 copies of the lowest tops. DFT tried 3 of the lowest paths, and a lower one may exist. Moves between sites and conformers are taken to be faster than the step. One calculator jumped between all these structures, which is the likely cause of any warning on its trajectory's energy.", "known_errors": ["Against 15 barriers of small molecules on Ru, Rh, Ir and NiAl, derived from measurements (three are those of functionals that match molecular beams, one of them RPBE), the mean absolute error was 0.41 eV (46% of the mean size) in rev-vdW-DF2, 0.50 (55%) in r²SCAN+rVV10, 0.35 (39%) in optB88-vdW and 0.16 (18%) in RPBE. On average rev-vdW-DF2 put the 7 from the gas 0.56 eV (77%) too low, the 5 splittings on the surface 0.29 eV (31%) too low and the 3 recombinations 0.28 eV (22%) too high. In rev-vdW-DF2, 29 differences between them of over 0.2 eV (0.87 on average) were 58% off, and 86% had the right sign. So rev-vdW-DF2 missed our pass mark (0.2 eV and 25%, with differences under 50% off and 85% right in sign). RPBE met it. Trends between faces are barely tested. No measured case had a halogen, a precursor or a large ligand, or was on Mo or a silicide.", "A random 162 steps were searched again on PET-MAD alone, about three times as hard and from another seed. In rev-vdW-DF2 its top was over 0.1 eV lower (about 14% of a typical barrier) in 24, and that much higher in 11. Only 10 of the lower ones were converged saddles that lead to the products, and those were at most 0.5 eV lower.", "As a test of the program alone, VASP made r²SCAN+rVV10 single points on the same structures for 1099 steps of smaller fragments without spin. Its barriers differed from our DFT code's by a mean 0.004 eV (0.6% of their mean size), and by at most 0.03."], "outcome": "The top is a saddle that was converged on DFT's forces, with a negative curvature along its mode. DFT relaxations from its two sides gave the structures before and after it. Those could stop at 0.05 eV/Å, so either may be a shelf and no true minimum.", "top_above_the_reactants_eV": {"rev-vdW-DF2": 0.51, "r²SCAN+rVV10": 0.48, "optB88-vdW": 0.6, "RPBE": 0.6, "range": "0.12 eV, 22% of their mean size (0.12 eV without RPBE)"}, "reaction_energy_eV": {"rev-vdW-DF2": -0.98, "r²SCAN+rVV10": -1.18, "optB88-vdW": -0.87, "RPBE": -0.88, "range": "0.31 eV, 32% of their mean size (0.31 eV without RPBE)", "signs": "agree"}, "rates": {"about": "By transition-state theory, at kT/h over the highest in free energy of the top and the two sides, with no tunnelling, diffusion or count of equivalent paths. Where two fragments meet, a constant is per site, and is to be multiplied by both coverages. The adsorbate's atoms vibrate harmonically on a rigid slab, with imaginary modes and those under 50 cm⁻¹ raised to that, which understates the entropy of what is loosely bound.", "°C": [200, 300, 400], "forward": {"rev-vdW-DF2_zero_point_change_to_the_top_eV": -0.14, "rev-vdW-DF2_prefactor_over_the_top_at_300_°C_per_s": "6.0e+12", "log10_rate_constant_per_s": {"rev-vdW-DF2": [8.7, 9.5, 10.0], "r²SCAN+rVV10": [9.1, 9.8, 10.3], "optB88-vdW": [7.8, 8.7, 9.4], "RPBE": [7.7, 8.7, 9.3], "range": [1.4, 1.1, 1.0], "range_without_RPBE": [1.3, 1.1, 0.9]}}, "backward": {"rev-vdW-DF2_zero_point_change_to_the_top_eV": -0.02, "rev-vdW-DF2_prefactor_over_the_top_at_300_°C_per_s": "2.0e+13", "log10_rate_constant_per_s": {"rev-vdW-DF2": [-2.5, 0.3, 2.3], "r²SCAN+rVV10": [-4.3, -1.2, 1.0], "optB88-vdW": [-2.2, 0.6, 2.5], "RPBE": [-2.3, 0.5, 2.4], "range": [2.1, 1.8, 1.5], "range_without_RPBE": [2.1, 1.8, 1.5]}}}, "in_rev-vdW-DF2": {"apart": {"CCHCH2CH(O)CHC*": "C to 3 W (×2); C to 1 W (×2); O to 2 W", "CCHCH(O)CH2CC*": "C to 3 W (×3); O to 2 W; C to 1 W", "H*": "H to 3 W"}, "along_the_path": {"before": {"eV_against_the_top_on_the_structures_mesh": -0.53, "parting_C2–H3_Å": 1.1, "bonded": "C to 3 W (×2); C to 1 W (×2); O to 2 W"}, "top": {"eV_against_the_top_on_the_structures_mesh": 0.0, "parting_C2–H3_Å": 1.53, "bonded": "C to 3 W (×2); C to 2 W; H to 1 W; O to 2 W; C to 1 W"}, "after": {"eV_against_the_top_on_the_structures_mesh": -0.99, "parting_C2–H3_Å": 2.9, "bonded": "C to 3 W (×2); C to 2 W; H to 3 W; O to 2 W; C to 1 W"}}, "at_the_top": {"bonds_to_the_slab_Å": {"C1–W(s)": [2.0, 2.33, 2.34], "C2–W(s)": [2.15, 2.54], "H3–W(s)": [1.82], "O9–W(s)": [2.11, 2.15], "C10–W(s)": [2.34], "C12–W(s)": [2.05, 2.16, 2.25]}, "own_bonds_Å": {"C1–C2": 1.37, "C2–C4": 1.5, "C4–C7": 1.54, "C7–O9": 1.46, "C7–C10": 1.5, "C10–C12": 1.43}, "bader_charge_e": -2.79, "bader_charges_e": {"C1": -0.81, "C2": -0.34, "C4": 0.07, "C7": 0.44, "O9": -1.08, "C10": -0.18, "C12": -0.9}, "work_function_eV": {"clean": 5.02, "with_it": 4.33}, "d_band_centre_of_the_bonded_atoms_when_clean_eV": 0.0, "largest_move_of_a_slab_atom_Å": 0.18, "wavenumbers_cm-1": "1004i 138 204 248 279 334 350 366 388 401 419 488 539 570 615 681 723 772 823 876 941 1001 1028 1150 1174 1223 1252 1294 1316 1412 1446 1706 2880 2943 2991 3000", "structure_Å": "C1 0.00 0.00 1.42; C2 -1.03 -0.71 1.98; H3 -0.86 -2.22 1.82; C4 -1.86 -0.45 3.20; H5 -1.36 0.31 3.82; H6 -1.98 -1.37 3.80; C7 -3.25 0.04 2.78; H8 -3.73 0.54 3.64; O9 -3.12 1.07 1.76; C10 -4.16 -1.03 2.23; H11 -4.34 -1.88 2.91; C12 -5.15 -0.63 1.30; W(s) -0.88 -1.70 0.08; W(s) -1.73 0.95 0.18; W(s) 1.03 1.00 0.04; W(s) -4.48 1.05 0.10; W(s) -3.61 -1.70 0.06; W(s) -6.37 -1.66 0.01"}}, "run_times": ["a search for a fragment's poses with the learned potential PET-MAD (76 atoms): 468 s on 16 vCPUs (Intel Xeon).", "a search for a step's saddles with the learned potential PET-MAD (76 atoms): 242 s on 16 vCPUs (Intel Xeon).", "rev-vdW-DF2 search for a saddle and its ends in our DFT code, with the learned potential PET-MAD choosing the steps, 2 runs (76 atoms): 742 to 1,456 s each on 16 vCPUs (AMD EPYC, Intel Xeon).", "rev-vdW-DF2 relaxation of a slab in our DFT code (64 atoms): 78 s on 16 vCPUs (Intel Xeon).", "rev-vdW-DF2 single point on a slab in our DFT code, with a search for lower electronic states, 3 runs (64 to 76 atoms): 122 to 328 s each on 16 vCPUs (AMD EPYC, Intel Xeon).", "r²SCAN+rVV10 single point on a slab in our DFT code, with a search for lower electronic states, 2 runs (64 to 76 atoms): 151 to 283 s each on 16 vCPUs (AMD EPYC, Intel Xeon).", "optB88-vdW single point on a slab in our DFT code, with a search for lower electronic states, 2 runs (64 to 76 atoms): 45 to 168 s each on 16 vCPUs (AMD EPYC, Intel Xeon).", "RPBE single point on a slab in our DFT code, with a search for lower electronic states, 2 runs (64 to 76 atoms): 29 to 114 s each on 16 vCPUs (AMD EPYC, Intel Xeon).", "searches for saddles and their ends with a learned potential, and not DFT (76 atoms): 17 s on one shared H100.", "rev-vdW-DF2 force constants of an adsorbate by finite differences in our DFT code, 2 runs (76 atoms): 1,409 to 2,390 s each on 16 vCPUs (Intel Xeon)."]}